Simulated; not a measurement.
{"formula": "Pd2ZrIn", "space_group": "P6_3/mmc", "property": "optical response and colour of a metal", "method": {"name": "r²SCAN", "program": "dft", "known_error": "In our tests on 21 metals, its reflectance near 633 nm missed the measured one by 4 percentage points in the median, but by 19 to 28 in copper, TiN and AuAl₂, and in an earlier test by 38 in VN."}, "notes": ["The spectrum is that of independent particles, without local fields or spin–orbit coupling. The free electrons' damping isn't calculated, but taken as 0.1 eV. The transitions between bands are smeared by 0.1 eV, and their lifetimes, which would smooth peaks and dips, are left out.", "A reflectance is a flat surface's at normal incidence, and the colour is that of its mirror reflection in daylight. They and ε are means over polarisations. The film is free-standing and has that mean ε, and the sunlight is AM1.5G. The sphere is far smaller than the wavelength, and a value for a range is a mean over photon energy. The dip is the lowest clear local minimum from 390 to 750 nm, and its place is only rough.", "The lowest plasmon is taken as the first energy at which ε₁ rises through zero with an ε₂ under 2, or under 5 if that zero is sharp. The strongest peak of energy loss can lie far higher. Over 8 eV ε₁ often grazes zero, so the plasmon can be many eV wide, and another zero could have counted. Its energy hasn't been tested against measurement."], "values": {"unscreened_plasma_energy_of_free_electrons_eV": 4.57, "least_unscreened_plasma_energy_over_polarisations_eV": 4.01, "polarisation_of_plasmon_and_onset": "across c", "lowest_plasmon_eV": 12.3, "interband_onset_eV": null, "reflectance_percent": {"450 nm": 47, "550 nm": 52, "633 nm": 42, "650 nm": 40}, "permittivity_at_633_nm": {"ε1": 14, "ε2": 12}, "dip_in_reflectance": {"wavelength_nm": 750, "reflectance_percent": 28}, "interband_ε2": {"0.5 eV": 34, "0.75 eV": 36, "1 eV": 19, "1.25 eV": 13, "1.5 eV": 7.7, "2 eV": 14, "3 eV": 16, "5 eV": 6.9}, "colour_CIELAB": {"L*": 76, "a*": -7, "b*": 2, "C*": 8}, "sunlight_absorbed_by_an_opaque_piece_percent": 48, "daylight_through_a_10_nm_film_percent": 22, "width_of_hyperbolic_range_eV": 0.0, "absorption_of_a_small_sphere_in_water_um2_per_um3": {"400 to 700 nm": 12, "700 to 1350 nm": 9.7}, "mean_interband_ε2_from_800_to_2500_nm": 22}, "structure": {"cell": {"a": 4.494, "c": 8.495}, "sites": [["Pd", "4f", "1/3", "2/3", 0.5886], ["Zr", "2c", "1/3", "2/3", 0.25], ["In", "2a", 0, 0, 0]], "relaxed_in": "r²SCAN", "starting_structure": "a calculated one from the Alexandria database"}, "ground_state": {"method": "r²SCAN", "program": "dft", "energy_above_hull_meV_per_atom": 56, "magnetic_order": "none"}, "notes_on_the_results": {"notes": ["The free electrons' plasma energy is 4.57 eV (4.8 across c and 4.0 along c). The plasmon is given for light polarised across c, where the crystal conducts best. That polarisation's ε₁ first rises through zero at 1.54 eV, but with an ε₂ of 5.9 that is too damped to count as a plasmon. The lowest zero that is sharp, or has little loss, is the plasmon at 12.30 eV. By axis, the lowest plasmons are: none under 8 eV (a zero at 1.54 eV is too damped) across c and 5.57 eV (a zero at 1.06 eV is too damped) along c.", "Up to 8 eV, the mean ε₂ of the transitions between bands has local peaks of 23 at 2.3 eV, 16 at 3.8 eV and 7.1 at 6.0 eV. For light polarised across c, the ε₂ of the transitions between bands is already over 1 at 0.3 eV, the lowest energy that is looked at, so no onset is given. A clear window, in which it stays under 1 just above the plasmon, is looked for only where the plasmon lies under 5 eV.", "At 633 nm, depending on the polarisation, it reflects 43% across c and 39% along c, a contrast of 4 points.", "Between 0.5 and 5 eV, a small sphere of it in water absorbs with its most prominent peak at 1.50 eV, where its cross-section for each volume is 20 μm² per μm³ and ε is −1.9 + 6.3i for the polarisation that absorbs most. By 5 eV that cross-section has risen further, to 77. The sphere's plasmon needs ε₁ near −3.5 and a small ε₂.", "From 5.58 eV to 5.98 eV, ε₁ is negative for one polarisation and positive for another, and that is the widest of several such stretches. But to count as hyperbolic it has to be larger in size than ε₂ in both, and no such range is 0.05 eV wide. Within that stretch it comes nearest at 5.68 eV, where ε is −1.3 + 6.4i across c and 1.0 + 4.8i along c.", "The remaining notes are on the crystal's structure and ground state.", "The crystal lies 56 meV per atom above another structure of this formula, one from the Materials Project in space group Fm-3m."]}, "run_times": {"this_property": ["r²SCAN single point with independent-particle optics (8 atoms, 500 k-points, 136 bands, k·p interpolation between the k-points): 76 s on 4 vCPUs (Intel Xeon)."]}}